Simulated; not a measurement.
{"formula": "SrBi2Nb2O9", "space_group": "Cmc2_1", "property": "the optical frequencies, with the atoms that move in each", "method": {"name": "lattice dynamics at Γ, starting from the crystal as relaxed in r²SCAN+D3", "program": "our DFT code", "run_in": "r²SCAN+D3", "as_run": ["Our DFT code calculated the vibrations at Γ by perturbation theory in r²SCAN+D3, for the relaxed crystal."], "in_general": "The harmonic frequencies at the zone centre of the primitive cell are calculated in the ground state's own method and magnetic order, for a metal or an insulator. They leave out the longitudinal shift, anharmonicity and the rest of the zone, so they can't show that a crystal is stable. Against 15 or more crystals' measurements, r²SCAN's and HSE06's highest frequency was typically 2 or 3% off, more if soft. Our DFT code gives the force constants, or VASP the forces on displaced atoms, from which our own scripts take them. The scripts impose the crystal's symmetry and the acoustic sum rule, and find the modes."}, "notes": ["Our DFT code calculated the vibrations at Γ by perturbation theory in r²SCAN+D3, for the relaxed crystal."], "values": {"lowest_optical_vibration_at_Γ_in_cm⁻¹": 35, "highest_vibration_at_Γ_without_the_longitudinal_shift_in_cm⁻¹": 894}, "structure": {"cell": {"a": 24.786, "b": 5.549, "c": 5.555}, "sites": [["Sr", "4a", 0, 0.2492, 0], ["Bi", "8b", 0.1997, 0.2211, 0.066], ["Nb", "8b", 0.0843, 0.2509, 0.4948], ["O", "4a", 0, 0.2973, 0.4644], ["O", "8b", 0.0683, 0.0212, 0.7407], ["O", "8b", 0.0855, 0.4705, 0.1941], ["O", "8b", 0.158, 0.1852, 0.4622], ["O", "8b", 0.2494, 0.4836, 0.2771]], "relaxed_in": "r²SCAN+D3", "starting_structure": "a calculated one from the Materials Project"}, "notes_on_the_results": {"notes": ["Optical vibrations at Γ in cm⁻¹, each with the element that has the largest share of its kinetic energy: 35 (57% Bi), 42 (85% Bi), 45 (52% Bi), 50 (55% Bi), 74 (77% Bi), 77 (76% Bi), 79 (97% Bi), 80 (82% Bi), 98 (63% O), 101 (59% O), 103 (63% Bi), 109 (48% Nb), 124 (50% Nb), 126 (56% Bi), 129 (63% O), 138 (69% Sr), 140 (86% Sr), 144 (71% Bi), 145 (71% O), 149 (56% Nb), 155 (75% Sr), 156 (84% Bi), 162 (74% O), 165 (56% Sr), 170 (40% Sr), 183 (44% Nb), 184 (57% Sr), 197 (71% O), 203 (74% O), 208 (68% O), 223 (65% O), 223 (75% O), 226 (88% O), 232 (58% O), 235 (83% O), 248 (83% O), 248 (91% O), 254 (93% O), 259 (87% O), 267 (96% O), 273 (57% O), 276 (90% O), 281 (84% O), 308 (96% O), 311 (94% O), 313 (98% O), 317 (56% Nb), 329 (97% O), 331 (57% O), 332 (59% O), 335 (69% Nb), 351 (82% O), 363 (56% Nb), 364 (98% O), 366 (97% O), 406 (98% O), 424 (100% O), 425 (93% O), 428 (88% O), 437 (91% O), 446 (98% O), 446 (90% O), 451 (96% O), 454 (90% O), 457 (97% O), 489 (99% O), 517 (96% O), 546 (96% O), 560 (98% O), 574 (98% O), 575 (99% O), 592 (98% O), 619 (93% O), 639 (87% O), 640 (87% O), 641 (89% O), 648 (87% O), 743 (97% O), 791 (86% O), 894 (99% O), 894 (99% O). In a polar crystal these are the transverse frequencies.", "Each element's frequency in cm⁻¹, if one of its atoms moved in every primitive cell, all in step, with the other atoms held, as a root mean square over sites and directions: Sr 157, Bi 120, Nb 292 and O 435. The root mean square of all the frequencies at Γ, with the three acoustic ones as zero, is 371 cm⁻¹."]}, "run_times": {"this_calculation": ["Our DFT code, r²SCAN+D3 DFPT Γ-point phonons with their ground state (28 atoms, 48 k-points): 2.9 min on 16 vCPUs (Intel Xeon)."]}}